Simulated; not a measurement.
{"formula": "KCa2(HPO4)(H2PO4)3·2H2O", "space_group": "P1", "property": "surface energy and band edges", "of": {"face": "(1 1 2)", "terminations": ["O, with KH3 at 0.40 Å beneath it as cut", "O, with H at 0.12 Å and H at 0.31 Å beneath it as cut"]}, "method": {"name": "r²SCAN on a slab", "program": "dft"}, "notes": ["The cut isn't flat, but goes round some atoms.", "The slab's two sides differ, so its energy and stress are their means, and any pair of numbers is in the order of the terminations.", "The slab is bare and stoichiometric. A learned potential (PET-OMat) chose its cut and starting positions, from which r²SCAN relaxed it, with its middle held.", "The remaining notes are on the crystal's structure and ground state.", "The gap in r²SCAN is typically 20 to 30% too narrow, by our tests."], "caution": "Some of these results are doubtful; see the notes after them.", "structure": {"cell": {"a": 5.65, "b": 6.231, "c": 12.24, "alpha": 76.39, "beta": 84.56, "gamma": 65.21}, "sites": [["K", "1a", -0.0097, -0.0017, 0.0141], ["Ca", "1a", 0.5106, 0.6839, 0.5696], ["Ca", "1a", 0.513, 0.2771, 0.3705], ["H", "1a", 0.1303, 0.056, 0.2669], ["H", "1a", 0.1415, 0.3958, 0.6577], ["H", "1a", 0.2859, 0.3084, 0.1684], ["H", "1a", 0.4679, 0.0413, 0.1713], ["H", "1a", 0.4682, 0.0083, 0.9491], ["H", "1a", 0.486, 0.4714, 0.9648], ["H", "1a", 0.5412, 0.9192, 0.7639], ["H", "1a", 0.7862, 0.6779, 0.7738], ["H", "1a", 0.8747, 0.5687, 0.2787], ["H", "1a", 0.8881, 0.9171, 0.6717], ["H", "1a", 0.9564, 0.4946, 0.9875], ["P", "1a", 0.0083, 0.7701, 0.3708], ["P", "1a", 0.0139, 0.193, 0.5655], ["P", "1a", 0.3326, 0.3723, 0.8333], ["P", "1a", 0.6259, 0.6149, 0.1093], ["O", "1a", 0.0413, 0.5788, 0.2993], ["O", "1a", 0.048, 0.947, 0.6502], ["O", "1a", 0.0637, 0.5307, 0.8686], ["O", "1a", 0.2577, 0.6623, 0.4367], ["O", "1a", 0.2694, 0.1251, 0.5041], ["O", "1a", 0.3664, 0.1529, 0.2208], ["O", "1a", 0.3766, 0.4147, 0.7077], ["O", "1a", 0.3779, 0.0937, 0.8724], ["O", "1a", 0.4149, 0.5672, 0.0634], ["O", "1a", 0.5509, 0.3911, 0.8949], ["O", "1a", 0.5851, 0.8811, 0.0653], ["O", "1a", 0.6404, 0.5484, 0.237], ["O", "1a", 0.6618, 0.8097, 0.7185], ["O", "1a", 0.7534, 0.8393, 0.4327], ["O", "1a", 0.763, 0.3026, 0.5005], ["O", "1a", 0.9035, 0.4464, 0.0681], ["O", "1a", 0.9764, 0.0145, 0.2832], ["O", "1a", 0.9777, 0.3863, 0.6364]], "relaxed_in": "r²SCAN", "starting_structure": "a calculated one from the Materials Project", "slab": {"atoms": 108, "thickness_A": 12.5, "surface_cell": {"a": 6.42, "b": 14.18, "gamma": 87.2}}}, "values": {"mean_surface_energy_J_per_m2": null, "ionisation_energy_eV": null, "electron_affinity_eV": null}, "ground_state": {"method": "r²SCAN", "program": "dft", "energy_above_hull_meV_per_atom": 1, "magnetic_order": "none"}, "notes_on_the_results": {"notes": ["More than 3.5 Å below the face, neighbouring atoms move 0.6 Å against each other as the slab relaxes, so it may no longer be a piece of this crystal. So its figures are unreliable, and none is given as a value.", "The cut breaks 4.4 Ca–O (2.30 to 2.49 Å) and 2.2 K–O (2.66 to 2.86 Å) bonds per nm², besides 1.1 H–O (1.42 Å) contacts and 3.3 H···O (1.53 to 2.15 Å) hydrogen bonds, for the two new faces together."], "on_the_method": {"known_error": "None applies, since it gives no value."}}, "run_times": {"this_property": ["The learned potential PET-OMat, first guess at the structure, which DFT may not use (36 atoms): 23 s on 4 vCPUs (AMD EPYC).", "The learned potential PET-OMat, screening and relaxations of candidate slabs, 7 runs: from 3.5 min (at most 128 atoms, 1 face) to 18 min (at most 128 atoms, 14 faces) on 16 vCPUs (AMD EPYC), summing to 53 min.", "r²SCAN single point, 16 runs: from 13 s (36 atoms, 48 k-points) to 2.0 min (180 atoms, 8 k-points, cell with vacuum) on 16 vCPUs (AMD EPYC), summing to 13 min.", "r²SCAN relaxation in a fixed cell, 3 runs (6 k-points, cell with vacuum): from 1.7 min (108 atoms, 12 steps) to 2.8 min (180 atoms, 11 steps) on 16 vCPUs (AMD EPYC), summing to 6.6 min.", "r²SCAN single point with band energies, 2 runs: 10 s (36 atoms, 24 k-points, bands at 1 k-point) and 3.8 min (180 atoms, 8 k-points, bands at 17 k-points, cell with vacuum) on 16 vCPUs (AMD EPYC).", "r²SCAN single point with band energies (36 atoms, 18 k-points, bands at 1 k-point): 21 s on 4 vCPUs (AMD EPYC).", "HSE06 single point with band energies (36 atoms, 18 k-points, bands at 2 k-points): 29 s on 16 vCPUs (AMD EPYC).", "Together these used 21 vCPU-hours.", "These runs were for 7 cuts of its faces together."]}}